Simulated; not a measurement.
{"formula": "Hf2Ga", "space_group": "P6_3/mmc", "property": "plasma frequency and Fermi velocity", "method": {"name": "r²SCAN", "program": "The DFT code and BoltzTraP2 26.3.1", "known_error": "In our tests on 28 metals, its plasma frequencies missed the measured ones by 13% in the median and were mostly too high, most of all in the magnets Fe and FeSn, at 1.7 and 2.6 times the measured."}, "notes": ["BoltzTraP2 interpolated the bands from 168 irreducible k-points. The sums over the Fermi surface are at 300 K, without spin–orbit coupling. The plasma frequency is Drude's, unscreened. All electrons are taken to have one mean free path λ, which isn't calculated. Correlations that make electrons heavier are left out."], "structure": {"cell": {"a": 4.788, "c": 5.804}, "sites": [["Hf", "2a", 0, 0, 0], ["Hf", "2c", "1/3", "2/3", 0.25], ["Ga", "2d", "1/3", "2/3", 0.75]], "relaxed_in": "r²SCAN", "starting_structure": "a calculated one from the Alexandria database"}, "values": {"plasma_frequency_eV": 4.17, "rms_fermi_velocity_1e5_m_per_s": 3.81, "resistivity_times_mean_free_path_1e-16_ohm_m2": 11.6, "lowest_plasma_frequency_eV": 3.35, "highest_plasma_frequency_eV": 5.45, "resistivity_times_mean_free_path_along_best_axis_1e-16_ohm_m2": 7.45, "resistivity_times_mean_free_path_along_worst_axis_1e-16_ohm_m2": 16.0}, "ground_state": {"method": "r²SCAN", "program": "dft", "energy_above_hull_meV_per_atom": 99, "magnetic_order": "none"}, "notes_on_the_results": {"notes": ["The plasma frequency is 3.35 eV in the ab plane and 5.45 along c, with a root mean square of 4.17. On their own k-mesh, these sums have 0.88 states per eV and atom at the Fermi level.", "The resistivity times λ is 16.0 × 10⁻¹⁶ Ω m² in the ab plane and 7.45 along c, with a harmonic mean of 11.6.", "The remaining notes are on the crystal's structure and ground state.", "The crystal lies 99 meV per atom above another structure of this formula, a measured one (COD 1524524) in space group I4/mcm."]}, "run_times": {"this_property": ["r²SCAN single point with band energies, 2 runs (6 atoms, 448 k-points): 18 s (bands at 70 k-points) and 22 s (bands at 168 k-points) on 4 vCPUs (Intel Xeon).", "r²SCAN single point with band energies (6 atoms, 448 k-points, bands at 320 k-points): 14 s on 16 vCPUs (Intel Xeon).", "BoltzTraP2, band interpolation and Boltzmann transport, 2 runs (6 atoms): 3 s (4 bands, 70 irreducible k-points) and 5 s (5 bands, 168 irreducible k-points) on 4 vCPUs (AMD EPYC).", "Together these used 6.9 vCPU-minutes."]}}